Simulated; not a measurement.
{"formula": "Nb2NiSe4", "space_group": "C2/m", "property": "electric field gradients and quadrupole couplings", "method": {"name": "r²SCAN", "program": "our DFT code", "known_error": "In our tests on 74 crystals, none a known magnet or with a U, 83 quadrupole couplings lay typically 10% from the measured ones, but small ones can be far off, and in four salts with nearly degenerate d orbitals Fe's Mössbauer splittings were mostly 1.6 to 3 times too large."}, "notes": ["The gradients are for atoms at rest. Vzz is the tensor's principal value of largest size. A coupling is the size of eQVzz/h, for the isotope's tabulated quadrupole moment Q (Stone, IAEA, INDC(NDS)-0833, 2021). A site's number counts its element's sites in the structure's order.", "The gradient at Ni is less sure than the known error says. In our repeats of gradients over 0.3 × 10²¹ V/m² that passed our other checks, our DFT code's and VASP's sizes differed by over a quarter at 17 of 48 sites of Ni and 12 of 44 of Ir, against 4% of all others.", "The gradients are those of the magnetic state, whose order, uneven filling of the orbitals or slight distortion can give a site a gradient or an asymmetry that the structure's symmetry forbids. Where it makes a site's atoms differ, the largest is given. An NQR line leaves out the hyperfine field of that order, which would split it.", "The remaining notes are on the crystal's structure and ground state.", "Without a U, r²SCAN can turn an insulating sulfide or selenide with moments into a metal, as r²SCAN did GaV₄S₈ in our tests, though most such metals had no gap in HSE06 either.", "r²SCAN can give a metal moments that are too large, or that the real one lacks, and can choose the wrong order."], "caution": "Some of these results are doubtful; see the notes after them.", "values": {"sites": {"Ni": {"Vzz_1e21_V_per_m2": -5.27, "asymmetry": 0.3, "isotope": "61Ni", "quadrupole_coupling_size_MHz": 20.7, "highest_NQR_line_MHz": 10.5}, "Nb": {"Vzz_1e21_V_per_m2": 2.33, "asymmetry": 0.87, "Vzz_axis": "towards a neighbouring Se", "isotope": "93Nb", "quadrupole_coupling_size_MHz": 18.0, "highest_NQR_line_MHz": 2.8}, "Se1": {"Vzz_1e21_V_per_m2": 7.74, "asymmetry": 0.61}, "Se2": {"Vzz_1e21_V_per_m2": -7.27, "asymmetry": 0.45}}}, "structure": {"cell": {"a": 13.549, "b": 3.533, "c": 6.336, "beta": 117.22}, "sites": [["Ni", "2a", 0, 0, 0], ["Nb", "4i", 0.255, 0, 0.315], ["Se", "4i", 0.1006, 0, 0.4436], ["Se", "4i", 0.3665, 0, 0.0263]], "relaxed_in": "r²SCAN", "starting_structure": "a calculated one from the Alexandria database"}, "ground_state": {"method": "r²SCAN", "program": "our DFT code", "energy_above_hull_meV_per_atom": 67, "magnetic_order": "antiferromagnetic"}, "notes_on_the_results": {"notes": ["By Löwdin's projections, Nb's d orbitals hold 4.20 electrons, and dxy + dx²−y² − (dxz + dyz)/2 − dz² is +0.20, with z along the axis of Vzz. These counts move charge from anions to cations, so they compare only between sites with like neighbours, and to about 0.03 electron. A positive imbalance makes Vzz more positive, but uneven p orbitals, which aren't counted, often outweigh it.", "At Ni, Se1 and Se2, a coarser mesh of k-points may change the gradient by up to a quarter, or by 0.04 × 10²¹ V/m² where it is small.", "Where the asymmetry is near 1, Vzz's sign and axis say little.", "The remaining notes are on the crystal's structure and ground state.", "In its magnetic order, a distortion strains the crystal by up to 0.5% and shifts atoms by up to 0.03 Å, which is averaged out in the structure that is given."]}, "run_times": {"this_property": ["Our DFT code, r²SCAN single point with electric field gradients, 2 runs (14 atoms, spin-polarised): 66 s (336 k-points) and 2.0 min (720 k-points) on 16 vCPUs (AMD EPYC).", "Our DFT code, r²SCAN single point (14 atoms, 392 k-points, spin-polarised): 94 s on 16 vCPUs (AMD EPYC).", "Together these used 75 vCPU-minutes."]}}